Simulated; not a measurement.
{"formula": "MgRu2Al3", "space_group": "P4/mmm", "property": "electric field gradients and quadrupole couplings", "method": {"name": "r²SCAN", "program": "dft", "known_error": "In our tests on 74 crystals, 83 quadrupole couplings of various elements lay typically 10% from the measured ones, and within 25% four times in five, though small ones can be far off."}, "notes": ["The gradients are for atoms at rest. Vzz is the tensor's principal value of largest size. A coupling is the size of eQVzz/h, for the isotope's tabulated quadrupole moment Q (Stone, IAEA, INDC(NDS)-0833, 2021). A site's number counts its element's sites in the structure's order."], "caution": "Some of these results are doubtful; see the notes after them.", "values": {"sites": {"Mg": {"Vzz_1e21_V_per_m2": -0.79, "asymmetry": 0.0, "isotope": "25Mg", "quadrupole_coupling_size_MHz": 3.78, "highest_NQR_line_MHz": 1.13}, "Ru": {"Vzz_1e21_V_per_m2": 0.3, "asymmetry": 0.0, "isotope": "101Ru", "quadrupole_coupling_size_MHz": 3.33, "highest_NQR_line_MHz": 1.0}, "Al1": {"Vzz_1e21_V_per_m2": -0.49, "asymmetry": 0.0, "Vzz_axis": "along c (towards a neighbouring Al)", "isotope": "27Al", "quadrupole_coupling_size_MHz": 1.72, "highest_NQR_line_MHz": 0.516}, "Al2": {"Vzz_1e21_V_per_m2": 1.43, "asymmetry": 0.0, "Vzz_axis": "along c (towards a neighbouring Al)", "isotope": "27Al", "quadrupole_coupling_size_MHz": 5.07, "highest_NQR_line_MHz": 1.52}}}, "structure": {"cell": {"a": 3.077, "c": 9.318}, "sites": [["Mg", "1a", 0, 0, 0], ["Ru", "2g", 0, 0, 0.3377], ["Al", "1d", 0.5, 0.5, 0.5], ["Al", "2h", 0.5, 0.5, 0.2048]], "relaxed_in": "r²SCAN", "starting_structure": "a calculated one from the Alexandria database"}, "ground_state": {"method": "r²SCAN", "program": "dft", "energy_above_hull_meV_per_atom": 70, "magnetic_order": "none"}, "notes_on_the_results": {"notes": ["By Löwdin's projections, Al1's p orbital along the axis of Vzz holds 0.72 electrons, and the two across it 0.71 each on average; Al2's p orbital along the axis of Vzz holds 0.89 electrons, and the two across it 0.80 each on average. These counts move charge from anions to cations, so they compare only between sites with like neighbours, and to about 0.03 electron. In our tests an imbalance of under 0.2 electron followed the gradient poorly.", "At Mg and Ru, a coarser mesh of k-points may change the gradient by up to a quarter, or by 0.04 × 10²¹ V/m² where it is small."]}, "run_times": {"this_property": ["r²SCAN single point with electric field gradients (6 atoms, 4,332 k-points): 6 s on 16 vCPUs (AMD EPYC).", "r²SCAN single point with electric field gradients (6 atoms, 2,250 k-points): 14 s on 4 vCPUs (AMD EPYC).", "r²SCAN single point (6 atoms, 972 k-points): 10 s on 4 vCPUs (AMD EPYC).", "Together these used 3.2 vCPU-minutes."]}}